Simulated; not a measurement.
{"formula": "Ba4SnTeBr2", "space_group": "P2/m", "property": "optical response and colour of a metal", "method": {"name": "r²SCAN+rVV10", "program": "dft", "known_error": "In our tests on 21 metals, its reflectance near 633 nm missed the measured one by 4 percentage points in the median, but by 19 to 28 in copper, TiN and AuAl₂, and in an earlier test by 38 in VN."}, "notes": ["The spectrum is that of independent particles, without local fields or spin–orbit coupling. The free electrons' damping isn't calculated, but taken as 0.1 eV. The transitions between bands are smeared by 0.1 eV, and their lifetimes, which would smooth peaks and dips, are left out.", "A reflectance is a flat surface's at normal incidence, and the colour is that of its mirror reflection in daylight. They and ε are means over polarisations. The film is free-standing and has that mean ε, and the sunlight is AM1.5G. The sphere is far smaller than the wavelength, and a value for a range is a mean over photon energy. The dip is the lowest clear local minimum from 390 to 750 nm, and its place is only rough."], "caution": "The crystal's structure or ground state is in some doubt; see the notes after the results.", "structure": {"cell": {"a": 8.17, "b": 5.001, "c": 8.676, "beta": 110.68}, "sites": [["Ba", "2m", 0.2409, 0, 0.7575], ["Ba", "2n", 0.2411, 0.5, 0.2396], ["Sn", "1a", 0, 0, 0], ["Te", "1f", 0, 0.5, 0.5], ["Br", "1e", 0.5, 0.5, 0], ["Br", "1g", 0.5, 0, 0.5]], "relaxed_in": "r²SCAN+rVV10", "starting_structure": "a calculated one from the Alexandria database"}, "values": {"unscreened_plasma_energy_of_free_electrons_eV": null, "polarisation_of_plasmon_and_onset": "none, as they are those of the mean ε", "lowest_plasmon_eV": null, "interband_onset_eV": null, "reflectance_percent": {"450 nm": 18, "550 nm": 21, "633 nm": 22, "650 nm": 22}, "permittivity_at_633_nm": {"ε1": 5.0, "ε2": 4.3}, "dip_in_reflectance": {"wavelength_nm": 440, "reflectance_percent": 18}, "interband_ε2": {"0.5 eV": 4.2, "0.75 eV": 4.7, "1 eV": 5.9, "1.25 eV": 5.0, "1.5 eV": 5.3, "2 eV": 4.3, "3 eV": 3.3, "5 eV": 4.8}, "colour_CIELAB": {"L*": 53, "a*": 1, "b*": 4, "C*": 4}, "sunlight_absorbed_by_an_opaque_piece_percent": 76, "daylight_through_a_10_nm_film_percent": 65, "width_of_hyperbolic_range_eV": 0.0, "absorption_of_a_small_sphere_in_water_um2_per_um3": {"400 to 700 nm": 13, "700 to 1350 nm": 6.6}, "mean_interband_ε2_from_800_to_2500_nm": 5.1}, "ground_state": {"method": "r²SCAN+rVV10", "program": "dft", "energy_above_hull_meV_per_atom": 51, "magnetic_order": "none"}, "notes_on_the_results": {"notes": ["In this method it is a semimetal, whose few free carriers depend on how the Fermi level is smeared. Their plasma energy comes out about 0.6 eV (0.8 along b, 0.5 at 27° from a and 0.5 at 48° from c), which is too rough to count as a value, and the plasmon gets none either.", "Up to 8 eV, the mean ε₂ of the transitions between bands has local peaks of 5.9 at 1.0 eV, 5.0 at 4.4 eV and 5.1 at 6.2 eV. It is already over 1 at 0.3 eV, the lowest energy that is looked at, so no onset is given.", "At 633 nm, depending on the polarisation, the reflectance runs from 20 to 25%, a contrast of 6 points by the unrounded values.", "Between 0.5 and 5 eV, a small sphere of it in water absorbs with its most prominent peak at 2.68 eV, where its cross-section for each volume is 16 μm² per μm³ and ε is 3.0 + 3.5i for the polarisation that absorbs most. By 5 eV that cross-section has risen further, to 40. The sphere's plasmon needs ε₁ near −3.5 and a small ε₂.", "From 6.42 eV to 7.91 eV, ε₁ is negative for one polarisation and positive for another, and that is the widest of several such stretches. But to count as hyperbolic it has to be larger in size than ε₂ in both, and no such range is 0.05 eV wide. Within that stretch it comes nearest at 6.76 eV, where ε is −1.0 + 4.0i along b and 0.80 + 2.9i perpendicular to the bc plane.", "The remaining notes are on the crystal's structure and ground state.", "The ground state's bands, in r²SCAN+rVV10, touch or overlap only slightly, and that functional can close a real gap."]}, "run_times": {"this_property": ["r²SCAN+rVV10 single point with independent-particle optics (8 atoms, 200 k-points, 100-point k-mesh for the optics, 150 bands, k·p interpolation between the k-points): 33 s on 16 vCPUs (Intel Xeon)."]}}